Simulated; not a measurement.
{"formula": "RbErTe4", "space_group": "P4/nbm", "property": "relaxed structure and formation energy", "method": {"name": "r²SCAN+rVV10", "program": "our DFT code"}, "notes": ["A learned potential took the relaxation's first steps, and DFT finished it. No distortion of lower symmetry was looked for, except any that an order of spins or orbitals brings, so the crystal may be unstable against one.", "The values with spin–orbit coupling rest on a further run, with no atom moved. All the others leave it out. In our tests on six compounds, our DFT code and VASP differed by 0.01 eV per atom on average in the coupling's effect on the formation energy.", "The hull is built from a list of measured and predicted phases of these elements, in the same method. Most of those were relaxed by a learned potential and then loosely by DFT, which in a few left the potential's cell as it was.", "The formation energy is relative to bcc Rb, hcp Er (taken without spin, though weak 5d moments would lower that metal by about 20 meV per atom in r²SCAN with 4f frozen) and trigonal Te.", "Our list of phases has no other structure of this formula, so none was compared.", "Er is calculated as trivalent, with its 4f electrons held in the core, so their moment and levels are left out. Its PAW file is pslibrary's, regenerated with an added f projector that was set by agreement with VASP.", "Holding 4f in the core leaves false steps in formation energy from one lanthanide to the next. The energy above the hull mostly cancels these steps. A frozen 4f shell overstates the lanthanides' contraction. In our r²SCAN tests against measured cells, insulators' volumes were typically 2% too large with Pr or Nd and 1 to 2% too small with Dy to Tm, against 0.5% too large with Y, La or Lu.", "Without spin–orbit coupling, a narrow gap in r²SCAN+rVV10 of a compound of Sb, Te, Hg or Tl can be too wide as well as too narrow.", "Its values with spin–orbit coupling are our DFT code's without it, plus the changes that VASP finds in r²SCAN, since our DFT code can't add it with our PAW files that hold 4f electrons in the core."], "caution": "Some of these results are doubtful; see the notes after them.", "values": {"formation_energy_eV_per_atom": -1.089, "energy_above_hull_meV_per_atom": 0, "band_gap_eV": 0.29, "gap_is_direct": false, "least_direct_gap_eV": 1.19, "density_g_per_cm3": 6.12, "volume_Å3_per_atom": 34.52, "magnetic_order_without_4f_moments": "none", "formation_energy_with_spin_orbit_eV_per_atom": -1.077, "band_gap_with_spin_orbit_eV": 0.25, "least_direct_gap_with_spin_orbit_eV": 1.12, "dimensions_of_bonding": 3, "is_polar": false, "nearest_neighbours_Å": {"Te–Te": 2.8, "Er–Te": 3.17, "Rb–Te": 3.73}, "neighbours": {"Rb": "8 Te at 3.73 Å", "Er": "8 Te at 3.17 Å [ErTe₈ square antiprism]", "Te": "1 Te at 2.80 Å, 2 Er at 3.17 Å and 2 Rb at 3.73 Å"}, "lowest_mixture_of_other_formulas": [{"formula": "RbErTe2", "space_group": "R-3m", "share_of_atoms": 0.667, "formation_energy_eV_per_atom": -1.63, "structure_is_by_analogy": true}, {"formula": "Te", "share_of_atoms": 0.333}], "energy_above_that_mixture_meV_per_atom": -2}, "structure": {"origin_choice": 2, "cell": {"a": 6.805, "c": 8.946}, "sites": [["Rb", "2a", 0.25, 0.25, 0], ["Er", "2b", 0.25, 0.25, 0.5], ["Te", "8m", 0.1043, 0.8957, 0.2986]], "relaxed_in": "r²SCAN+rVV10", "before_relaxation": {"source": "a calculated one, made by putting other elements into a structure from the Materials Project or the Crystallography Open Database and relaxing it with the learned potential PET-OMat", "space_group": "P4/nbm", "origin_choice": 2, "cell": {"a": 6.848, "c": 9.3}, "sites": [["Rb", "2a", 0.25, 0.25, 0], ["Er", "2b", 0.25, 0.25, 0.5], ["Te", "8m", 0.103, 0.897, 0.3045]]}}, "notes_on_the_results": {"notes": ["With a gap as narrow as this crystal's, r²SCAN+rVV10 can put the wrong valley lowest, as it does in Ge.", "Through its 8 Te, Er shares edges with 4 Er. That count leaves out Rb.", "The relaxed crystal is itself among the listed phases, one built by analogy with a form of RbGdTe₄.", "No moments survive from a start with parallel spins.", "The band gap is indirect, from Γ to a point near k = (0.29, 0.29, 0). The least direct gap lies at Γ. Here k is in the reciprocal axes of the conventional cell.", "In VASP's r²SCAN, the gap with spin–orbit coupling is 0.25 eV, against 0.30 eV without it."], "on_the_method": {"known_error": "On compounds with a large volume per atom in our tests, it missed measured formation enthalpies by 0.06 eV per atom and volumes by 1.7% on average. Its competing phases and elements may have used any of our builds. Put on one zero, their energies agreed within 0.13 meV per atom in nine of ten, but about one magnetic run in fifty ended in another state."}}, "run_times": {"relaxation_and_ground_state": ["Our DFT code, r²SCAN+rVV10 single point, 5 runs (12 atoms): from 11 s (36 k-points, light settings) to 32 s (96 k-points) on 4 vCPUs (Intel Xeon), summing to 2.0 min.", "Our DFT code, r²SCAN+rVV10 relaxation (12 atoms, 54 k-points, 7 steps): 7 s on 16 vCPUs (AMD EPYC).", "Our DFT code, r²SCAN+rVV10 single point with band energies (12 atoms, 64 k-points, bands at 39 k-points): 19 s on 16 vCPUs (Intel Xeon).", "Our DFT code, r²SCAN+rVV10 single point with band energies (12 atoms, 64 k-points, bands at 13 k-points): 35 s on 4 vCPUs (Intel Xeon)."]}}